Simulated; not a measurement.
{"film": "amorphous In₂O₃ (in cells of 150 atoms)", "defect": "one added H", "series": "Added H atoms in amorphous In₂O₃ (in cells of 150 atoms), from site to site", "method": "Plane-wave PAW DFT in our DFT code, at the one k-point (¼, ¼, ¼) and at the film's own fixed lattice. r²SCAN found the structures, with the middle of a smooth cutoff at 330 eV in the searches and then at 540 eV. HSE06, DD-PBE0 and HISS are single points at those structures, at 510 eV. DD-PBE0 has 1/ε∞ = 0.238 of exact exchange, by the film's calculated ε∞, and HISS is a double range-separated hybrid. An even number of electrons was relaxed without spin, and then tested for a lower magnetic state in r²SCAN, but in the hybrids only at saddles with a narrow gap. \"HSE06, relaxed\" is no single point, but has each structure converged again in HSE06. At each charge DFT relaxed starting structures about the site, and for a full shell that stayed there a learned potential proposed more. The lowest form at the site was taken, which needn't be the lowest in the cell. Where hops were searched, it then settled, step by step, into any lower minimum that it reaches with its electrons kept, either over less than 0.2 eV or, if that minimum is no hop away, by a way no higher than its lowest hop. Values are for the settled form unless they say otherwise. H was searched throughout one sphere, of radius 3.5 Å about an O, so its forms lie at different places. At +1 it's a hydroxyl. At −1 it was searched as H⁻ on metal, and separately as a hydroxyl beside two electrons that metals trap within 4.2 Å of the H, and a level takes the lower of those in each method unless it says otherwise. That second search mostly began by drawing two metals together as the O between them made way, or by making room for a lone pair on any Sn, Sb or Ge. It had no learned potential, hops or settling, so how fast its form arises is unknown, and charge 0 wasn't started from it. A formation energy has the Fermi level at the conduction edge, counts O from ½O₂ and H from ½H₂ at rest, and has Kumagai and Oba's correction for a charge's images. A level (q/q′) is the Fermi level at which those charges tie. Levels are counted from the same method's conduction edge in the perfect cell, with its atoms at rest, so a negative one is in the gap and a positive one in the band. That edge is at Γ, from a 2×2×2 mesh. Electrons that spread over more than a quarter of the atoms are the band's, and give no value. Atoms' shares and charges, lengths and harmonic wavenumbers are r²SCAN's. A free energy adds the ideal gas and three modes for each atom that comes or goes, and no other change in the film's vibrations or edges. To see whether the glass itself had relaxed, each full shell's form was undone, with any missing O put back in the best of up to 25 holes. A form one hop away wasn't, and may include such a gain. It's the end of one of the lowest few hops, and others may end lower. A metal counts as bonded to O and to H within 2.65 and 2.45 Å for In. A bond to O is broken or made if it passes that by 0.15 Å on both sides. Coordinates are in Å from the O, the vacant site, the H or the middle of two H.", "film's_making": "The film is modelled by 6 cubic and periodic cells of 150 atoms, with no surface and no hydrogen of their own. They're fully oxidised (In at +3), so no cation dopes them, and they have no carriers. A learned potential cooled each from a melt, at 30 K/ps from 1,900 to 700 K, at no pressure. 6 more of this film's cells were dropped for beginning to crystallise. r²SCAN relaxed the cells to zero pressure, though a cube keeps a shear stress, mostly of 1 to 2 GPa, and aged them: it put a vacancy (neutral, and +2) or a proton at each O, or a hydride beside each metal atom, relaxed, undid that and relaxed again, and kept forms that were over 0.04 eV lower with no O–O or metal–metal bond. A wider search can still find lower ones. A sputtered or ALD film isn't made so, and its structure may differ.", "known_errors": "A random sample of defects was repeated, across some tens of amorphous oxides of In or Sn with various other cations. At the same structures, 34 r²SCAN levels differed in VASP by 0.03 eV, and 70 formation energies by 0.05 (root mean squares; 2 and 4% of the gap). From each method's conduction edge, 136 levels lay on average 0.53 eV higher in r²SCAN than in the RPA with G₀W₀'s edge, and 0.38 higher in HSE06 (20 and 14% of G₀W₀'s gap). DD-PBE0's and HISS's differed from the RPA's by 2 and 4% of it (root mean squares), though their gaps are 19 and 23% wider. None of those was a one-electron level, or that of a hydroxyl's own search. At 16 sites in ten oxides with other cations than In, Ga and Zn, about 50% more starts were added to r²SCAN's search for a hydroxyl at −1. Fourteen kept their energy within 0.05 eV. One came out 0.09 eV higher, and one 0.74 lower, which lowers its level by about a third of r²SCAN's gap. The following tests are of the same methods in amorphous In–Ga–Zn oxides. At 34 sites r²SCAN's search was repeated with twice the effort and another seed. Of their 60 forms, 49 kept their energy within 0.05 eV. Seven came out lower, by up to 0.4 eV (about 30% of r²SCAN's gap), and four higher, by up to 0.75. Forms in five compositions were relaxed again in cells eight times as large, in r²SCAN at the lower cutoff and with no new search. Some bare vacancies then gave their electrons to the band, and fell by 0.4 to 1.5 eV (30% of r²SCAN's gap or more), so the small cell can hold forms that a film wouldn't. They were all three neutral ones whose filled level lay within 0.3 eV of the conduction edge, three of 13 from there to 0.7, and seven of nine at +1 within 0.6, but none of 13 deeper forms. With electrons kept at the defect, 39 levels moved by 0.05 eV (root mean square; 4% of that gap), and 81 formation energies by 0.06, but 20 others, in which more than five atoms move over 0.5 Å, by 0.18 (15%). Those tests were made before the hydroxyl was searched at −1. With about twice the starts its energy stayed within 0.05 eV at 17 of 24 sites, fell at six, by up to 0.3 eV (about 25% of r²SCAN's gap), and rose at one, by 0.4. A site then also starts from the whole cell's other minima, which lowered about one in eight, by a median of 0.3 eV and up to 1.2. Others may be missed by as much. In cells eight times as large, 20 forms with two electrons trapped beside one H were relaxed again too. Five of the nine whose filled level lay over r²SCAN's conduction edge or within 0.3 eV of it gave them to the band, but none of 11 deeper ones. With their electrons kept, their levels moved by 0.05 eV (root mean square; 3% of r²SCAN's gap). With the hydroxyl, 13 r²SCAN levels differed in VASP by 0.02 eV (2% of the gap), and 11 lay on average 0.57 eV over the RPA's, HSE06's 0.36 over, DD-PBE0's 0.04 under and HISS's 0.06 over (19, 12, 1 and 2% of G₀W₀'s gap). The correction for images puts its whole charge at the H, which by a model of two point charges lowers its level by about 0.02 eV.", "lab_check": "Nothing that this method gives for defects in this film has been checked against measurements. Against six measured amorphous oxides with Sn or Mg, HSE06's gaps were on average 31% too narrow, and HISS's and DD-PBE0's 12 and 15% off (root mean squares). What follows is of the same method in oxides of In, Ga and Zn alone. We found no measured thermodynamic level or formation energy of this defect in an amorphous film, so those and their trends with composition are unchecked. r²SCAN and HSE06 make H a shallow donor in crystalline ZnO, In₂O₃ and β-Ga₂O₃, as H or muonium is observed to be, while DD-PBE0 and HISS put its (+1/−1) level 0.3 eV under β-Ga₂O₃'s conduction edge. In dense amorphous InGaZnO₄ each method makes the lowest H⁺ stabler than the lowest H⁻ up to the conduction edge, in all eight cells, and in HSE06 no neutral atom was stable at any of 58 sites, as measured carriers and muons imply. A hydroxyl beside two trapped electrons, which was searched after that check, is stabler than the cell's lowest H⁺ at the edge in one of them in DD-PBE0 and HISS, and in none in r²SCAN or HSE06. With no bar set, H⁻'s filled level there (at the 50 or so sites where it stood out from the valence band) was on average 27% shallower in HSE06 than a measured state that grows with H but may be OH's, and 3 to 6% deeper in HISS and DD-PBE0. Five of hydrogen's harmonic wavenumbers in crystalline ZnO and In₂O₃ were 5.3% from measured ones in r²SCAN (root mean square, with the stretches' anharmonicity taken out), which just misses our bar of 5%. HSE06's gap of amorphous InGaZnO₄ is 21% under measured ones, and DD-PBE0's and HISS's are 8 to 9% over.", "cell": {"atoms": "In60 O90", "side_Å": 12.49, "film's_density_g/cm³": 7.01}, "site": "cell 1, site 146, an O that was chosen at random, apart from its cell's others", "cell's_gap_eV": {"r²SCAN": 0.83, "HSE06": 1.78, "DD-PBE0": 2.35, "HISS": 2.74, "HSE06, relaxed": 1.85}, "calculated_static_permittivity_in_the_correction": 16.6, "charges": [{"charge": "+1", "starting_structures": "56, of which 14 went to another place or bonding", "hydrogen_is": "a hydroxyl", "hydrogen": [{"nearest_O_Å": 1.008, "next_O_Å": 1.59, "between_those_O_Å": 2.58, "nearest_O's_metals": "In at 2.18 Å (6 O), In at 2.23 Å (6 O), In at 2.27 Å (6 O)", "Bader_charge_e": 0.62}], "from_the_chosen_site_Å": 5.12, "film's_change": {"furthest_move": "O by 0.67 Å", "move_over_0.5_Å": "2 O", "bonds_broken": "5 In–O", "bonds_made": "4 In–O"}, "atoms_within_3.5_Å_xyz": "H 0.00 0.00 0.00; O 0.24 0.94 -0.29; O -0.57 -1.32 0.68; O 2.01 -0.98 -0.75; In -0.19 1.48 1.88; In 0.12 -2.35 -0.96; In -0.32 0.96 -2.40; In 2.46 1.10 -0.26; O -1.42 -0.92 -2.57; O -2.25 1.50 1.50; O 1.91 1.51 2.00; In 0.66 -2.31 2.13; O 0.11 -0.28 3.23; O -2.38 1.54 -1.73", "H's_wavenumbers_cm⁻¹": [2866, 1290, 965], "formation_energy_eV": {"r²SCAN": -1.67, "HSE06": -1.7, "DD-PBE0": -1.42, "HISS": -1.43, "HSE06, relaxed": -1.64}, "of_which_the_images'_correction_in_r²SCAN_eV": 0.09, "a_lower_form_one_hop_away": {"hop": "the proton moves to another O", "barrier_in_r²SCAN_eV": 0.84, "formation_energy_eV": {"r²SCAN": -1.77, "HSE06": -1.77, "DD-PBE0": -1.51, "HISS": -1.5, "HSE06, relaxed": -1.71}}, "to_add_for_a_free_energy_eV": {"for its H, against 0.05 bar of H₂": {"100 °C": 0.44}}}, {"charge": "0", "searched_without": "any start from the hydroxyl beside trapped electrons, which with one electron may be a form too, and the lowest", "starting_structures": "2, of which 2 gave electrons to the conduction band", "no_form": "r²SCAN found none here, and the hybrids weren't tried."}, {"charge": "−1", "searched_as": "H⁻ on metal", "starting_structures": "45, of which 2 went to another place or bonding and 25 gave electrons to the conduction band", "hydrogen_is": "H on metal", "hydrogen": [{"nearest_O_Å": 2.357, "its_metals": "In at 2.00 Å (6 O), In at 2.09 Å (4 O)", "Bader_charge_e": -0.47}], "from_the_chosen_site_Å": 5.36, "film's_change": {"furthest_move": "O by 1.08 Å", "move_over_0.5_Å": "3 O", "bonds_broken": "4 In–O", "bonds_made": "2 In–O"}, "atoms_within_3.5_Å_xyz": "H 0.00 0.00 0.00; In -0.59 -1.59 1.05; In -1.36 -0.10 -1.58; O -1.66 1.62 -0.40; O -0.70 -1.99 -1.17; In 0.33 2.37 -0.54; O 2.19 1.27 -0.61; O 0.58 1.44 2.19; O 1.61 -1.60 1.45; In 2.42 0.38 1.48; O -2.28 -0.34 1.73; In -1.57 1.66 2.20; In 2.94 -0.54 -1.68; O 0.13 2.24 -2.62", "H's_wavenumbers_cm⁻¹": [1079, 976, 681], "highest_filled_Kohn–Sham_level_with_over_8%_on_H,_where_near_or_over_the_valence_edge_eV": {"r²SCAN": -0.82, "HSE06": -1.59, "DD-PBE0": -2.16, "HISS": -2.39, "HSE06, relaxed": -1.64}, "formation_energy_eV": {"r²SCAN": 2.04, "HSE06": 1.97, "DD-PBE0": 1.71, "HISS": 1.61, "HSE06, relaxed": 1.94}, "of_which_the_images'_correction_in_r²SCAN_eV": 0.04, "to_add_for_a_free_energy_eV": {"for its H, against 0.05 bar of H₂": {"100 °C": 0.29}}}, {"charge": "−1", "searched_as": "a hydroxyl beside two trapped electrons", "starting_structures": "88, of which 74 gave electrons to the conduction band, 5 went to another place or bonding and 2 trapped their charge elsewhere in the film", "hydrogen_is": "a hydroxyl", "hydrogen": [{"nearest_O_Å": 1.01, "next_O_Å": 1.61, "between_those_O_Å": 2.62, "nearest_O's_metals": "In at 2.31 Å (6 O), In at 2.31 Å (6 O), In at 2.32 Å (6 O)", "Bader_charge_e": 0.6}], "trapped_electrons": {"of_the_highest_filled_level": "In with 4 O has 17% (and gains 0.52 e), In with 5 O has 13% (and gains 0.36 e)", "closest_of_those_metals": "In–In at 2.99 Å, against 3.43 in the perfect film"}, "from_the_chosen_site_Å": 2.88, "film's_change": {"furthest_move": "O by 0.99 Å", "move_over_0.5_Å": "3 O and 2 In", "bonds_broken": "7 In–O", "bonds_made": "4 In–O"}, "atoms_within_3.5_Å_xyz": "H 0.00 0.00 0.00; O 0.18 0.60 0.79; O -0.29 -0.92 -1.29; In 0.00 2.28 -0.79; In -1.10 -0.70 2.19; In 0.91 -2.38 -0.19; O -2.54 -0.71 0.60; O 0.45 -2.14 1.76; In 2.47 0.73 1.12; O 2.78 -1.12 -0.05; O 2.13 2.19 -0.45; In -2.23 -1.79 -1.32; O -2.10 2.26 -0.95; O 0.47 1.67 -2.77", "H's_wavenumbers_cm⁻¹": [2823, 1238, 1020], "trapped_electrons'_Kohn–Sham_level_eV": {"r²SCAN": 0.36, "HSE06": 0.04, "DD-PBE0": -0.51, "HISS": -0.28, "HSE06, relaxed": -0.32}, "formation_energy_eV": {"r²SCAN": 0.86, "HSE06": 0.64, "DD-PBE0": 0.41, "HISS": 0.41, "HSE06, relaxed": 0.58}, "of_which_the_images'_correction_in_r²SCAN_eV": 0.05, "to_add_for_a_free_energy_eV": {"for its H, against 0.05 bar of H₂": {"100 °C": 0.43}}, "relaxed_at_+1,_in_r²SCAN_at_the_lower_cutoff": {"over_the_form_given_at_+1_eV": 0.33, "film's_furthest_atom_from_its_first_place_Å": 0.59}}], "level_(+1/−1)_from_the_conduction_edge_eV": {"r²SCAN": 1.26, "HSE06": 1.17, "DD-PBE0": 0.92, "HISS": 0.92, "HSE06, relaxed": 1.11}, "that_level_with_each_form_at_−1_eV": {"searched as H⁻ on metal": {"r²SCAN": 1.85, "HSE06": 1.83, "DD-PBE0": 1.57, "HISS": 1.52, "HSE06, relaxed": 1.79}, "searched as a hydroxyl beside two trapped electrons": {"r²SCAN": 1.26, "HSE06": 1.17, "DD-PBE0": 0.92, "HISS": 0.92, "HSE06, relaxed": 1.11}}, "that_level_with_the_lower_forms_one_hop_away_eV": {"r²SCAN": 1.32, "HSE06": 1.21, "DD-PBE0": 0.96, "HISS": 0.95, "HSE06, relaxed": 1.15}, "stable_charge_at_the_conduction_edge,_before_any_hop": {"r²SCAN": "+1", "HSE06": "+1", "DD-PBE0": "+1", "HISS": "+1", "HSE06, relaxed": "+1"}, "those_methods_agree_on_it": true, "notes": ["At charge +1, it settled outside the places or the bonding that were searched, and the values are for where it went.", "In the first form at −1, it settled outside the places or the bonding that were searched, and the values are for where it went.", "In the second form at −1, in r²SCAN, HSE06 and HISS, the highest filled level lies over the conduction edge or within 0.3 eV of it, so in a larger cell the band may take its electrons."], "note_on_the_runs": "A run of rough relaxations has up to four, with the time of all and the steps of the longest.", "run_times": ["rough r²SCAN relaxations of a search, in our DFT code, 60 runs (150 to 151 atoms): 38 to 2,071 s each on 4 vCPUs (AMD EPYC, Intel Xeon).", "relaxations with a learned potential, and not DFT, 2 runs (151 atoms): 7 to 8 s each on one shared H100.", "r²SCAN relaxation and single point, in our DFT code, 6 runs (150 to 151 atoms): 147 to 288 s each on 8 vCPUs (AMD EPYC, Intel Xeon).", "single points in HSE06, DD-PBE0, HISS, with the search for lower states, in our DFT code, 4 runs (150 to 151 atoms): 36 to 57 s each on one H100.", "HSE06 relaxation and single point, in our DFT code, 4 runs (150 to 151 atoms): 25 to 27 s each on one H100.", "r²SCAN force constants by finite differences, in our DFT code, 3 runs (151 atoms): 155 to 282 s each on 8 vCPUs (AMD EPYC).", "the molecule H₂ in each method, in our DFT code (2 atoms): 105 s on 8 vCPUs (AMD EPYC).", "single points in r²SCAN, HSE06, DD-PBE0, HISS, with the search for lower states, in our DFT code (150 atoms): 1,943 s on 32 vCPUs (AMD EPYC).", "single points in HSE06, with the search for lower states, in our DFT code (150 atoms): 764 s on 32 vCPUs (AMD EPYC)."]}